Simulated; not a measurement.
{"formula": "C27H27NO4", "space_group": "P1", "property": "orbital make-up of the electronic states", "method": {"name": "r²SCAN+rVV10, with Löwdin's projections of the states", "program": "our DFT code", "known_error": "In our tests on 61 crystals, our DFT code and VASP agreed within 0.05 eV on a centre and 1 point on a share nine times in ten, but another choice of orbitals often changes a share by 10 to 60% of itself, and typically moves a centre by 0.1 eV, or by 0.3 for an early metal's d and 0.7 for a metal's p."}, "notes": ["Our DFT code projects the states on free atoms' orbitals, made orthogonal by Löwdin's method, and our own script averages over energy, so counts and shares are approximate.", "A shell's centre is the mean energy of the middle 80% of its filled states, over all its element's atoms, and its marks are the means around their 10% and 90% points. Its count includes its share of the bonds, so a formally empty shell has one too.", "What a shell has below the lowest energy that is counted, as in the 2s bands of N, O and F, is left out, so its count can be short.", "Energies are from the valence-band top, and states are counted down to −12 eV. A shell may have gaps between its marks, so its centre is a mean and needn't be a level. Weight in a distant band can pull a mark far out, and the centre too.", "The shares of the highest filled and the lowest empty state are means over any states that are degenerate with them. Those within 0.3 eV can differ, since a flatter band nearby can outweigh that state.", "The rest of the states lies in shells that aren't named, such as most elements' outer s, or in no orbital, as between the atoms.", "The remaining notes are on the crystal's structure and ground state.", "In a crystal of molecules, the gap in r²SCAN+rVV10 was typically 35 to 45% narrower than by G₀W₀ in our tests."], "values": {"filled_shells": {"C 2p": {"electrons_per_atom": 2.8, "centre_eV": -4.43, "lower_mark_eV": -8.9, "upper_mark_eV": -0.7}, "H 1s": {"electrons_per_atom": 0.7, "centre_eV": -5.27, "lower_mark_eV": -9.6, "upper_mark_eV": -2.5}, "O 2p": {"electrons_per_atom": 4.6, "centre_eV": -3.68, "lower_mark_eV": -7.8, "upper_mark_eV": -0.8}, "N 2p": {"electrons_per_atom": 3.6, "centre_eV": -5.24, "lower_mark_eV": -9.7, "upper_mark_eV": -0.7}}, "shares_within_0.3_eV_of_the_valence_band_top_percent": {"C 2p": 87, "O 2p": 8, "N 2p": 3, "H 1s": 1, "the rest": 1}, "shares_within_0.3_eV_of_the_conduction_band_bottom_percent": {"C 2p": 81, "O 2p": 9, "H 1s": 2, "the rest": 8}, "shares_of_the_highest_filled_state_percent": {"C 2p": 92, "O 2p": 5, "N 2p": 1, "H 1s": 1, "the rest": 1}, "shares_of_the_lowest_empty_state_percent": {"C 2p": 76, "O 2p": 14, "H 1s": 3, "the rest": 8}}, "structure": {"cell": {"a": 6.135, "b": 8.052, "c": 11.714, "alpha": 71.85, "beta": 83.71, "gamma": 68.13}, "sites": [["C", "1a", 0, 0, 0], ["C", "1a", 0.008, 0.054, 0.7773], ["C", "1a", 0.0475, 0.4219, 0.515], ["C", "1a", 0.0727, 0.4816, 0.9279], ["C", "1a", 0.057, 0.8841, 0.6221], ["C", "1a", 0.1047, 0.9461, 0.1118], ["C", "1a", 0.1355, 0.3397, 0.763], ["C", "1a", 0.1386, 0.4483, 0.057], ["C", "1a", 0.1324, 0.9632, 0.8998], ["C", "1a", 0.152, 0.9694, 0.6797], ["C", "1a", 0.1723, 0.8165, 0.5279], ["C", "1a", 0.3433, 0.8386, 0.127], ["C", "1a", 0.3702, 0.8528, 0.9172], ["C", "1a", 0.3703, 0.9826, 0.6401], ["C", "1a", 0.3874, 0.8325, 0.4886], ["C", "1a", 0.4732, 0.7891, 0.0303], ["C", "1a", 0.4854, 0.9161, 0.5454], ["C", "1a", 0.6677, 0.3903, 0.4277], ["C", "1a", 0.7103, 0.3325, 0.5504], ["C", "1a", 0.7132, 0.3826, 0.7905], ["C", "1a", 0.7365, 0.0128, 0.2426], ["C", "1a", 0.8127, 0.4685, 0.3476], ["C", "1a", 0.9003, 0.3475, 0.597], ["C", "1a", 0.9409, 0.2793, 0.7334], ["C", "1a", 0.937, 0.2417, 0.1462], ["C", "1a", 0.9703, 0.0378, 0.2064], ["C", "1a", 1.0033, 0.4833, 0.3919], ["H", "1a", 0.0152, 0.5617, 0.0892], ["H", "1a", 0.1196, 0.5423, 0.3304], ["H", "1a", 0.0847, 0.9879, 0.2847], ["H", "1a", 0.0967, 0.4864, 0.7119], ["H", "1a", 0.0916, 0.7519, 0.485], ["H", "1a", 0.2006, 0.4323, 0.5457], ["H", "1a", 0.2558, 0.2075, 0.9442], ["H", "1a", 0.3077, 0.2584, 0.7361], ["H", "1a", 0.3165, 0.4469, 0.0607], ["H", "1a", 0.4267, 0.7981, 0.2134], ["H", "1a", 0.4559, 0.044, 0.6825], ["H", "1a", 0.4784, 0.8138, 0.8438], ["H", "1a", 0.4794, 0.7784, 0.416], ["H", "1a", 0.5204, 0.3745, 0.3945], ["H", "1a", 0.5687, 0.3439, 0.777], ["H", "1a", 0.657, 0.702, 0.0408], ["H", "1a", 0.5973, 0.2704, 0.6114], ["H", "1a", 0.6525, 0.931, 0.5155], ["H", "1a", 0.6235, 0.0579, 0.1648], ["H", "1a", 0.6673, 0.533, 0.7479], ["H", "1a", 0.6422, 0.0949, 0.303], ["H", "1a", 0.7333, 0.3565, 0.8864], ["H", "1a", 0.7764, 0.5164, 0.2521], ["H", "1a", 0.7665, 0.8655, 0.2884], ["H", "1a", 0.8267, 0.8924, 0.8293], ["H", "1a", 0.8144, 0.0827, 0.9881], ["H", "1a", 0.8896, 0.8711, 0.6511], ["O", "1a", 0.144, 0.2689, 0.1347], ["O", "1a", 0.7548, 0.3641, 0.1042], ["O", "1a", 0.789, 0.0268, 0.7928], ["O", "1a", 0.9552, 0.6389, 0.866], ["N", "1a", 0.1572, 0.3305, 0.8875]], "relaxed_in": "r²SCAN+rVV10", "starting_structure": "a measured one from the Crystallography Open Database"}, "ground_state": {"method": "r²SCAN+rVV10", "program": "our DFT code", "energy_above_hull_meV_per_atom": 172, "magnetic_order": "none"}, "notes_on_the_results": {"notes": ["The remaining notes are on the crystal's structure and ground state.", "Its volume ends 7% smaller than in the measured structure from which it began. The calculation leaves out thermal and zero-point expansion."]}, "run_times": {"this_property": ["Our DFT code, r²SCAN+rVV10 single point with density of states (59 atoms, 60 k-points, 400-point k-mesh for the density of states): 6.0 min on 16 vCPUs (Intel Xeon)."]}}